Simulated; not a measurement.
{"formula": "Cs2SrMnCl6", "space_group": "Fm-3m", "property": "orbital make-up of the electronic states", "method": {"name": "r²SCAN+U+rVV10 (U = 1.7 eV on Mn), with Löwdin's projections of the states", "program": "our DFT code", "known_error": "In our tests on eleven compounds of Cr to Ni, VASP's U, which acts on other orbitals than our DFT code's, gave the d states 1 to 9 points more of the valence edge, in one made the lowest empty state another band's, and moved the d states' centre up by up to 0.4 eV and the anion's p down by up to 0.6 in the five where those were compared, while another choice of orbitals often changes a share by 10 to 60% of itself."}, "notes": ["Our DFT code projects the states on free atoms' orbitals, made orthogonal by Löwdin's method, and our own script averages over energy, so counts and shares are approximate.", "A shell's centre is the mean energy of the middle 80% of its filled states, over all its element's atoms, and its marks are the means around their 10% and 90% points. Its count includes its share of the bonds, so a formally empty shell has one too.", "Energies are from the valence-band top, and states are counted down to −12 eV, or −17 for Cs 5p and Cl 3p. A shell may have gaps between its marks, so its centre is a mean and needn't be a level. Weight in a distant band can pull a mark far out, and the centre too.", "The U lowers the filled states of the shell that it acts on and raises the empty ones, so these figures depend on its size.", "The shares of the highest filled and the lowest empty state are means over any states that are degenerate with them. Those within 0.3 eV can differ, since a flatter band nearby can outweigh that state.", "The rest of the states lies in shells that aren't named, such as most elements' outer s, or in no orbital, as between the atoms. Most metals' empty p shells aren't projected on, so their neighbours' counts and shares take in part of that weight.", "The empty d shell of Sr is projected on for the shares, and not for the counts.", "The empty d shell of Cs isn't projected on, so the other atoms' shares take in part of that weight.", "The d shell of Sr is wide enough to take in part of the neighbours' states, so its weight in the filled states can be too high.", "These states are calculated without spin–orbit coupling, which would split Cs 5p.", "The remaining notes are on the crystal's structure and ground state.", "In our tests on five chlorides and bromides, the gap in r²SCAN with a U was up to 1.5 eV too narrow.", "r²SCAN+U+rVV10 can choose the wrong magnetic order, or give one to a crystal that really has none."], "values": {"filled_shells": {"Cs 5p": {"electrons_per_atom": 6.0, "centre_eV": -6.62, "lower_mark_eV": -6.7, "upper_mark_eV": -6.6}, "Mn 3d": {"electrons_per_atom": 5.2, "centre_eV": -2.39, "lower_mark_eV": -3.7, "upper_mark_eV": -0.2}, "Cl 3p": {"electrons_per_atom": 5.8, "centre_eV": -1.75, "lower_mark_eV": -3.2, "upper_mark_eV": -0.9}}, "shares_within_0.3_eV_of_the_valence_band_top_percent": {"Cl 3p": 55, "Mn 3d": 39, "Sr 4d": 2, "the rest": 4}, "shares_within_0.3_eV_of_the_conduction_band_bottom_percent": {"Mn 3d": 86, "Sr 4d": 5, "Cl 3p": 2, "the rest": 7}, "shares_of_the_highest_filled_state_percent": {"Cl 3p": 57, "Mn 3d": 37, "Sr 4d": 3, "the rest": 3}, "shares_of_the_lowest_empty_state_percent": {"Mn 3d": 78, "Sr 4d": 11, "Cl 3p": 1, "the rest": 10}}, "structure": {"cell": {"a": 10.677}, "sites": [["Cs", "8c", 0.25, 0.25, 0.25], ["Sr", "4a", 0, 0, 0], ["Mn", "4b", 0.5, 0.5, 0.5], ["Cl", "24e", 0.2637, 0, 0]], "relaxed_in": "r²SCAN+U+rVV10 (U = 1.7 eV on Mn)", "starting_structure": "a calculated one from the Alexandria database"}, "ground_state": {"method": "r²SCAN+U+rVV10", "program": "our DFT code", "energy_above_hull_meV_per_atom": 13, "magnetic_order": "antiferromagnetic"}, "notes_on_the_results": {"notes": ["The highest energy at which Cs 5p holds most of the states is −6.54 eV, and the next band begins 2.45 eV above that.", "The remaining notes are on the crystal's structure and ground state.", "The spins lie 7.5 Å or more apart and hardly couple, so they would be paramagnetic at all but the lowest temperatures."]}, "run_times": {"this_property": ["Our DFT code, r²SCAN+U+rVV10 single point with density of states, 2 runs (20 atoms, 4×4×4 k-mesh, 9×9×9 k-mesh for the density of states, spin-polarised): 94 s to 1.9 min each on 16 vCPUs (Intel Xeon).", "Of these, the runs added for the analysis of the shells (methods run: r²SCAN+U+rVV10) used 25 vCPU-minutes.", "Of these, the runs added for the analysis of the band edges (methods run: r²SCAN+U+rVV10) used 30 vCPU-minutes.", "A calculation may also rest on runs that weren't added for it."]}}